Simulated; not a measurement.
{"material": "amorphous Nb₀.₅Sc₀.₅O₁.₂₂N₀.₅₂ on GaN", "family": "amorphous insulators on GaN and silicon carbide", "design": {"channel": "GaN", "host": "Sc", "guest": "Nb", "share": 0.5, "nitrogen": 0.3}, "what": "one periodic stack of amorphous Nb₀.₅Sc₀.₅O₁.₂₂N₀.₅₂ and GaN(0001), with two interfaces", "formula": "Ga120Nb21Sc21H18N144O57", "method": "Quenched from the melt with the learned potential PET-MAD, and partly relaxed in r²SCAN with the channel's inner planes held. The barriers use this stack's line-up, HSE06 edges for the channel, and dielectric-dependent PBE0 edges for the vibrating glass. The channel is two mirrored halves, whose backs are capped with hydrogen and face each other across a gap.", "check_against_measurements": {"summary": "Barriers for holes were compared with 18 photoemission values from three groups, mostly of simple oxides on GaN. A change of insulator within one group's values was 0.63 eV off, against 1.03 eV for predicting no change, but among the metal oxides alone it was hardly better than predicting no change. Barriers for electrons failed the same check (1.6 eV off, no better than no change), and oxynitrides, the interface's own dipole and the other properties are unchecked.", "properties": {"barrier for holes": {"bar": "missed, with an error in a change of 0.63 eV, where 0.5 was allowed and predicting no change gives 1.03", "least_change_taken_as_resolved": "0.65 eV"}}, "failed": {"barrier for electrons": "an error in a change of 1.63 eV, against a bar of 0.50 and 1.60 for predicting no change"}}, "caveats": ["The hybrid's gaps of these glasses can miss those of real films by about 2 eV either way. Silica's is 9.9 eV against a measured 8.9 (Afanas'ev and Stesmans, 2000), and MgO's barriers on GaN are 2.3 eV for holes and 0.1 for electrons, against a measured 1.2 and 2.8 (Supardan and colleagues, 2019)."], "caution": "Some of these results are doubtful; see the notes after them.", "quench_ps": 13.8, "barriers_ev": {"electrons": 1.241, "holes": -0.734}, "r2scan_gap_at_one_k_point_ev": 1.214, "largest_force_left_ev_angstrom": 0.115, "structure_from_learned_potential": {"lattice_angstrom": [[9.567, 5.524, 0.0], [-9.567, 5.524, 0.0], [0.0, 0.0, 46.911]], "sites_fractional": [["Ga", 0.9992, 0.4989, 0.5991], ["Ga", 0.1631, 0.8296, 0.597], ["Ga", 0.9999, 0.9986, 0.5984], ["Ga", 0.166, 0.3333, 0.5993], ["Ga", 0.3315, 0.6625, 0.5979], ["Ga", 0.3273, 0.1583, 0.5965], ["Ga", 0.4975, 0.4931, 0.599], ["Ga", 0.6631, 0.8305, 0.597], ["Ga", 0.5005, 0.997, 0.5965], ["Ga", 0.6723, 0.3311, 0.5965], ["Ga", 0.8351, 0.6654, 0.5958], ["Ga", 0.8329, 0.1642, 0.5987], ["N", 0.1641, 0.6632, 0.5842], ["N", 0.3314, 0.9948, 0.5839], ["N", 0.1653, 0.167, 0.5846], ["N", 0.3334, 0.4963, 0.5851], ["N", 0.4964, 0.8283, 0.5834], ["N", 0.4993, 0.3261, 0.5852], ["N", 0.6648, 0.6616, 0.5843], ["N", 0.8335, 0.9983, 0.5848], ["N", 0.668, 0.1632, 0.5839], ["N", 0.8347, 0.4991, 0.5838], ["N", 0.9993, 0.834, 0.5838], ["N", 0.9987, 0.3324, 0.5852], ["Ga", 0.1663, 0.6659, 0.5427], ["Ga", 0.3332, 0.9992, 0.5423], ["Ga", 0.1662, 0.1671, 0.5427], ["Ga", 0.3334, 0.4994, 0.5431], ["Ga", 0.4993, 0.8322, 0.5423], ["Ga", 0.5001, 0.3328, 0.5429], ["Ga", 0.666, 0.6658, 0.5427], ["Ga", 0.8336, 0.0001, 0.5429], ["Ga", 0.6673, 0.166, 0.5424], ["Ga", 0.8341, 0.4999, 0.5422], ["Ga", 0.0001, 0.834, 0.5422], ["Ga", 0.9999, 0.3334, 0.5432], ["N", 0.0, 0.5, 0.5291], ["N", 0.1667, 0.8333, 0.5291], ["N", 0.0, 0.0, 0.5291], ["N", 0.1667, 0.3333, 0.5291], ["N", 0.3333, 0.6667, 0.5291], ["N", 0.3333, 0.1667, 0.5291], ["N", 0.5, 0.5, 0.5291], ["N", 0.6667, 0.8333, 0.5291], ["N", 0.5, 0.0, 0.5291], ["N", 0.6667, 0.3333, 0.5291], ["N", 0.8333, 0.6667, 0.5291], ["N", 0.8333, 0.1667, 0.5291], ["Ga", 0.0, 0.5, 0.4874], ["Ga", 0.1667, 0.8333, 0.4874], ["Ga", 0.0, 0.0, 0.4874], ["Ga", 0.1667, 0.3333, 0.4874], ["Ga", 0.3333, 0.6667, 0.4874], ["Ga", 0.3333, 0.1667, 0.4874], ["Ga", 0.5, 0.5, 0.4874], ["Ga", 0.6667, 0.8333, 0.4874], ["Ga", 0.5, 0.0, 0.4874], ["Ga", 0.6667, 0.3333, 0.4874], ["Ga", 0.8333, 0.6667, 0.4874], ["Ga", 0.8333, 0.1667, 0.4874], ["N", 0.1667, 0.6667, 0.4737], ["N", 0.3333, 1.0, 0.4737], ["N", 0.1667, 0.1667, 0.4737], ["N", 0.3333, 0.5, 0.4737], ["N", 0.5, 0.8333, 0.4737], ["N", 0.5, 0.3333, 0.4737], ["N", 0.6667, 0.6667, 0.4737], ["N", 0.8333, 1.0, 0.4737], ["N", 0.6667, 0.1667, 0.4737], ["N", 0.8333, 0.5, 0.4737], ["N", 0.0, 0.8333, 0.4737], ["N", 1.0, 0.3333, 0.4737], ["Ga", 0.1667, 0.6667, 0.432], ["Ga", 0.3333, 1.0, 0.432], ["Ga", 0.1667, 0.1667, 0.432], ["Ga", 0.3333, 0.5, 0.432], ["Ga", 0.5, 0.8333, 0.432], ["Ga", 0.5, 0.3333, 0.432], ["Ga", 0.6667, 0.6667, 0.432], ["Ga", 0.8333, 1.0, 0.432], ["Ga", 0.6667, 0.1667, 0.432], ["Ga", 0.8333, 0.5, 0.432], ["Ga", 0.0, 0.8333, 0.432], ["Ga", 1.0, 0.3333, 0.432], ["N", 0.0, 0.5, 0.4184], ["N", 0.1667, 0.8333, 0.4184], ["N", 0.0, 0.0, 0.4184], ["N", 0.1667, 0.3333, 0.4184], ["N", 0.3333, 0.6667, 0.4184], ["N", 0.3333, 0.1667, 0.4184], ["N", 0.5, 0.5, 0.4184], ["N", 0.6667, 0.8333, 0.4184], ["N", 0.5, 0.0, 0.4184], ["N", 0.6667, 0.3333, 0.4184], ["N", 0.8333, 0.6667, 0.4184], ["N", 0.8333, 0.1667, 0.4184], ["Ga", 0.0, 0.5, 0.3767], ["Ga", 0.1667, 0.8333, 0.3767], ["Ga", 0.0, 0.0, 0.3767], ["Ga", 0.1667, 0.3333, 0.3767], ["Ga", 0.3333, 0.6667, 0.3767], ["Ga", 0.3333, 0.1667, 0.3767], ["Ga", 0.5, 0.5, 0.3767], ["Ga", 0.6667, 0.8333, 0.3767], ["Ga", 0.5, 0.0, 0.3767], ["Ga", 0.6667, 0.3333, 0.3767], ["Ga", 0.8333, 0.6667, 0.3767], ["Ga", 0.8333, 0.1667, 0.3767], ["N", 0.1667, 0.6667, 0.363], ["N", 0.3333, 1.0, 0.363], ["N", 0.1667, 0.1667, 0.363], ["N", 0.3333, 0.5, 0.363], ["N", 0.5, 0.8333, 0.363], ["N", 0.5, 0.3333, 0.363], ["N", 0.6667, 0.6667, 0.363], ["N", 0.8333, 1.0, 0.363], ["N", 0.6667, 0.1667, 0.363], ["N", 0.8333, 0.5, 0.363], ["N", 0.0, 0.8333, 0.363], ["N", 1.0, 0.3333, 0.363], ["H", 0.3333, 1.0, 0.3413], ["H", 0.1667, 0.1667, 0.3413], ["H", 0.3333, 0.5, 0.3413], ["H", 0.5, 0.8333, 0.3413], ["H", 0.6667, 0.6667, 0.3413], ["H", 0.6667, 0.1667, 0.3413], ["H", 0.8333, 0.5, 0.3413], ["H", 0.0, 0.8333, 0.3413], ["H", 1.0, 0.3333, 0.3413], ["Ga", 0.0004, 0.502, 0.0065], ["Ga", 0.1604, 0.8366, 0.999], ["Ga", 0.9943, 0.0036, 0.9982], ["Ga", 0.1757, 0.3398, 0.9976], ["Ga", 0.3399, 0.6705, 0.9986], ["Ga", 0.3325, 0.1694, 0.0075], ["Ga", 0.5031, 0.5091, 0.0011], ["Ga", 0.669, 0.8396, 0.9995], ["Ga", 0.4986, 0.001, 0.9999], ["Ga", 0.6635, 0.3313, 0.0017], ["Ga", 0.8315, 0.6689, 0.9988], ["Ga", 0.8283, 0.1683, 0.9983], ["N", 0.1694, 0.6713, 0.0119], ["N", 0.3307, 0.0001, 0.0136], ["N", 0.1642, 0.1689, 0.0129], ["N", 0.3344, 0.5043, 0.0141], ["N", 0.4999, 0.8368, 0.0137], ["N", 0.499, 0.3383, 0.0145], ["N", 0.6702, 0.6736, 0.014], ["N", 0.8327, 0.007, 0.0139], ["N", 0.6642, 0.1661, 0.0144], ["N", 0.8323, 0.5013, 0.0138], ["N", 0.996, 0.8365, 0.0134], ["N", 0.0028, 0.334, 0.0114], ["Ga", 0.1695, 0.6691, 0.0555], ["Ga", 0.3335, 0.9984, 0.0561], ["Ga", 0.1639, 0.1665, 0.0557], ["Ga", 0.3335, 0.5007, 0.0553], ["Ga", 0.5007, 0.8337, 0.0552], ["Ga", 0.5012, 0.3356, 0.0566], ["Ga", 0.6678, 0.6686, 0.0554], ["Ga", 0.8328, 0.0004, 0.0551], ["Ga", 0.6667, 0.1657, 0.0556], ["Ga", 0.8321, 0.5009, 0.0562], ["Ga", 0.999, 0.8339, 0.0548], ["Ga", 0.0001, 0.3311, 0.0553], ["N", 0.0, 0.5, 0.069], ["N", 0.1667, 0.8333, 0.069], ["N", 0.0, 0.0, 0.069], ["N", 0.1667, 0.3333, 0.069], ["N", 0.3333, 0.6667, 0.069], ["N", 0.3333, 0.1667, 0.069], ["N", 0.5, 0.5, 0.069], ["N", 0.6667, 0.8333, 0.069], ["N", 0.5, 0.0, 0.069], ["N", 0.6667, 0.3333, 0.069], ["N", 0.8333, 0.6667, 0.069], ["N", 0.8333, 0.1667, 0.069], ["Ga", 0.0, 0.5, 0.1107], ["Ga", 0.1667, 0.8333, 0.1107], ["Ga", 0.0, 0.0, 0.1107], ["Ga", 0.1667, 0.3333, 0.1107], ["Ga", 0.3333, 0.6667, 0.1107], ["Ga", 0.3333, 0.1667, 0.1107], ["Ga", 0.5, 0.5, 0.1107], ["Ga", 0.6667, 0.8333, 0.1107], ["Ga", 0.5, 0.0, 0.1107], ["Ga", 0.6667, 0.3333, 0.1107], ["Ga", 0.8333, 0.6667, 0.1107], ["Ga", 0.8333, 0.1667, 0.1107], ["N", 0.1667, 0.6667, 0.1244], ["N", 0.3333, 1.0, 0.1244], ["N", 0.1667, 0.1667, 0.1244], ["N", 0.3333, 0.5, 0.1244], ["N", 0.5, 0.8333, 0.1244], ["N", 0.5, 0.3333, 0.1244], ["N", 0.6667, 0.6667, 0.1244], ["N", 0.8333, 1.0, 0.1244], ["N", 0.6667, 0.1667, 0.1244], ["N", 0.8333, 0.5, 0.1244], ["N", 0.0, 0.8333, 0.1244], ["N", 1.0, 0.3333, 0.1244], ["Ga", 0.1667, 0.6667, 0.1661], ["Ga", 0.3333, 1.0, 0.1661], ["Ga", 0.1667, 0.1667, 0.1661], ["Ga", 0.3333, 0.5, 0.1661], ["Ga", 0.5, 0.8333, 0.1661], ["Ga", 0.5, 0.3333, 0.1661], ["Ga", 0.6667, 0.6667, 0.1661], ["Ga", 0.8333, 1.0, 0.1661], ["Ga", 0.6667, 0.1667, 0.1661], ["Ga", 0.8333, 0.5, 0.1661], ["Ga", 0.0, 0.8333, 0.1661], ["Ga", 1.0, 0.3333, 0.1661], ["N", 0.0, 0.5, 0.1797], ["N", 0.1667, 0.8333, 0.1797], ["N", 0.0, 0.0, 0.1797], ["N", 0.1667, 0.3333, 0.1797], ["N", 0.3333, 0.6667, 0.1797], ["N", 0.3333, 0.1667, 0.1797], ["N", 0.5, 0.5, 0.1797], ["N", 0.6667, 0.8333, 0.1797], ["N", 0.5, 0.0, 0.1797], ["N", 0.6667, 0.3333, 0.1797], ["N", 0.8333, 0.6667, 0.1797], ["N", 0.8333, 0.1667, 0.1797], ["Ga", 0.0, 0.5, 0.2215], ["Ga", 0.1667, 0.8333, 0.2215], ["Ga", 0.0, 0.0, 0.2215], ["Ga", 0.1667, 0.3333, 0.2215], ["Ga", 0.3333, 0.6667, 0.2215], ["Ga", 0.3333, 0.1667, 0.2215], ["Ga", 0.5, 0.5, 0.2215], ["Ga", 0.6667, 0.8333, 0.2215], ["Ga", 0.5, 0.0, 0.2215], ["Ga", 0.6667, 0.3333, 0.2215], ["Ga", 0.8333, 0.6667, 0.2215], ["Ga", 0.8333, 0.1667, 0.2215], ["N", 0.1667, 0.6667, 0.2351], ["N", 0.3333, 1.0, 0.2351], ["N", 0.1667, 0.1667, 0.2351], ["N", 0.3333, 0.5, 0.2351], ["N", 0.5, 0.8333, 0.2351], ["N", 0.5, 0.3333, 0.2351], ["N", 0.6667, 0.6667, 0.2351], ["N", 0.8333, 1.0, 0.2351], ["N", 0.6667, 0.1667, 0.2351], ["N", 0.8333, 0.5, 0.2351], ["N", 0.0, 0.8333, 0.2351], ["N", 1.0, 0.3333, 0.2351], ["H", 0.3333, 1.0, 0.2568], ["H", 0.1667, 0.1667, 0.2568], ["H", 0.3333, 0.5, 0.2568], ["H", 0.5, 0.8333, 0.2568], ["H", 0.6667, 0.6667, 0.2568], ["H", 0.6667, 0.1667, 0.2568], ["H", 0.8333, 0.5, 0.2568], ["H", 0.0, 0.8333, 0.2568], ["H", 1.0, 0.3333, 0.2568], ["N", 0.8496, 0.2009, 0.7778], ["Sc", 0.657, 0.9834, 0.6615], ["N", 0.4769, 0.8738, 0.8524], ["O", 0.2333, 0.485, 0.9053], ["O", 0.8689, 0.7844, 0.7935], ["O", 0.476, 0.2598, 0.6936], ["N", 0.1766, 0.6218, 0.8605], ["O", 0.3914, 0.0179, 0.7387], ["O", 0.5606, 0.488, 0.7308], ["O", 0.8837, 0.5978, 0.8489], ["N", 0.656, 0.8177, 0.637], ["O", 0.328, 0.0016, 0.8252], ["O", 0.3397, 0.507, 0.693], ["Nb", 0.3747, 0.4854, 0.9341], ["O", 0.0245, 0.961, 0.8472], ["Sc", 0.3478, 0.3967, 0.847], ["O", 0.8837, 0.5165, 0.7555], ["Sc", 0.0025, 0.1714, 0.6614], ["Nb", 0.9577, 0.2381, 0.8132], ["O", 0.1509, 0.7984, 0.7491], ["O", 0.6705, 0.8661, 0.9606], ["Sc", 0.6606, 0.4808, 0.9374], ["O", 0.2042, 0.0246, 0.7818], ["O", 0.6857, 0.3235, 0.6365], ["Sc", 0.1906, 0.5018, 0.6658], ["Sc", 0.1306, 0.1273, 0.7634], ["Nb", 0.67, 0.6661, 0.6507], ["O", 0.2311, 0.3651, 0.9601], ["O", 0.9813, 0.9941, 0.7354], ["N", 0.5688, 0.2069, 0.8606], ["O", 0.1235, 0.93, 0.9091], ["Nb", 0.0668, 0.3668, 0.8845], ["Nb", 0.7087, 0.7494, 0.77], ["O", 0.1714, 0.1581, 0.6856], ["N", 0.2772, 0.1877, 0.8678], ["Nb", 0.8311, 0.3461, 0.6674], ["O", 0.6842, 0.8207, 0.7335], ["N", 0.0394, 0.121, 0.8016], ["Sc", 0.2081, 0.0953, 0.823], ["O", 0.682, 0.6927, 0.6895], ["Nb", 0.5136, 0.0572, 0.8347], ["N", 0.6569, 0.2983, 0.7399], ["Sc", 0.5072, 0.2981, 0.6526], ["O", 0.5287, 0.5282, 0.9624], ["Nb", 0.4663, 0.4192, 0.7786], ["O", 0.0328, 0.0234, 0.6379], ["O", 0.8663, 0.9077, 0.9082], ["Sc", 0.9809, 0.7141, 0.7702], ["Nb", 0.3653, 0.7104, 0.874], ["O", 0.7142, 0.7881, 0.8442], ["Sc", 0.3368, 0.8345, 0.656], ["O", 0.3566, 0.815, 0.9116], ["Nb", 0.0077, 0.6723, 0.6605], ["O", 0.1155, 0.7352, 0.8034], ["O", 0.636, 0.4302, 0.7852], ["Sc", 0.7754, 0.3505, 0.7851], ["O", 0.5466, 0.4336, 0.8635], ["O", 0.1422, 0.8473, 0.9606], ["O", 0.804, 0.1761, 0.959], ["N", 0.52, 0.4841, 0.6396], ["Nb", 0.4485, 0.2451, 0.886], ["O", 0.3603, 0.7186, 0.7361], ["O", 0.8413, 0.6737, 0.6367], ["O", 0.8318, 0.1584, 0.639], ["Sc", 0.961, 0.8363, 0.9381], ["Nb", 0.0383, 0.5983, 0.8334], ["N", 0.4349, 0.6078, 0.8515], ["Nb", 0.5191, 0.8239, 0.9336], ["O", 0.6354, 0.042, 0.7354], ["O", 0.4807, 0.9988, 0.9602], ["N", 0.6616, 0.0222, 0.9174], ["O", 0.1597, 0.6757, 0.6838], ["O", 0.437, 0.1173, 0.9174], ["Nb", 0.6304, 0.1595, 0.935], ["N", 0.5299, 0.6182, 0.7851], ["O", 0.6435, 0.3148, 0.9636], ["Sc", 0.2943, 0.9042, 0.7829], ["O", 0.8299, 0.7023, 0.7389], ["Nb", 0.5504, 0.1434, 0.7182], ["N", 0.1416, 0.8219, 0.6378], ["N", 0.8225, 0.4881, 0.6897], ["N", 0.4462, 0.3891, 0.9153], ["O", 0.4801, 0.8482, 0.6856], ["Sc", 0.7568, 0.4391, 0.8745], ["Nb", 0.6633, 0.04, 0.7753], ["Sc", 0.0686, 0.0453, 0.8863], ["O", 0.6728, 0.1691, 0.683], ["O", 0.9888, 0.3353, 0.6817], ["N", 0.9687, 0.0115, 0.9588], ["O", 0.2929, 0.964, 0.6835], ["Nb", 0.1723, 0.014, 0.6649], ["O", 0.3046, 0.6545, 0.6371], ["Nb", 0.8632, 0.0518, 0.9312], ["O", 0.5044, 0.9834, 0.6356], ["Sc", 0.5313, 0.7665, 0.82], ["O", 0.7474, 0.5865, 0.9008], ["N", 0.0025, 0.1912, 0.9051], ["Sc", 0.2767, 0.8164, 0.7191], ["Sc", 0.2828, 0.9275, 0.9292], ["O", 0.8286, 0.6531, 0.9596], ["O", 0.919, 0.3968, 0.882], ["N", 0.9481, 0.4205, 0.8145], ["Sc", 0.4856, 0.7028, 0.7119], ["O", 0.3041, 0.3055, 0.7488], ["N", 0.3485, 0.315, 0.8083], ["Sc", 0.6242, 0.6403, 0.8766], ["O", 0.1509, 0.3383, 0.6388], ["O", 0.3229, 0.1406, 0.637], ["Nb", 0.8675, 0.942, 0.8245], ["O", 0.8371, 0.9947, 0.685], ["Sc", 0.3733, 0.3582, 0.7095], ["Nb", 0.8591, 0.8729, 0.7096], ["O", 0.1241, 0.3329, 0.8484], ["N", 0.6096, 0.1513, 0.7994], ["O", 0.4667, 0.8829, 0.7938], ["N", 0.9762, 0.5066, 0.6402], ["N", 0.8316, 0.087, 0.8361], ["O", 0.6822, 0.3233, 0.9121], ["N", 0.512, 0.6875, 0.9088], ["Nb", 0.7418, 0.4908, 0.7275], ["O", 0.3782, 0.6783, 0.9601], ["O", 0.993, 0.8412, 0.6849], ["N", 0.7177, 0.902, 0.791]]}, "structure_after_r2scan": {"lattice_angstrom": [[9.567, 5.524, 0.0], [-9.567, 5.524, 0.0], [0.0, 0.0, 46.911]], "sites_fractional": [["Ga", 0.001, 0.4999, 0.5996], ["Ga", 0.1644, 0.8302, 0.5977], ["Ga", 0.0019, 0.9998, 0.5988], ["Ga", 0.1681, 0.3341, 0.5996], ["Ga", 0.3335, 0.6632, 0.5982], ["Ga", 0.3292, 0.1588, 0.5971], ["Ga", 0.5004, 0.4944, 0.5996], ["Ga", 0.6654, 0.8314, 0.5975], ["Ga", 0.503, 0.998, 0.5967], ["Ga", 0.6746, 0.3319, 0.5971], ["Ga", 0.8376, 0.6665, 0.5961], ["Ga", 0.8353, 0.1649, 0.599], ["N", 0.1659, 0.6639, 0.5844], ["N", 0.3333, 0.9954, 0.5841], ["N", 0.1676, 0.1678, 0.5847], ["N", 0.3357, 0.4973, 0.5852], ["N", 0.4985, 0.8291, 0.5835], ["N", 0.5013, 0.3266, 0.5854], ["N", 0.6673, 0.6627, 0.5843], ["N", 0.8357, 0.9993, 0.5848], ["N", 0.6704, 0.1644, 0.584], ["N", 0.8365, 0.4998, 0.5839], ["N", 0.0013, 0.8352, 0.5838], ["N", 0.0008, 0.3334, 0.5853], ["Ga", 0.1663, 0.666, 0.543], ["Ga", 0.3333, 0.9992, 0.5426], ["Ga", 0.1665, 0.1673, 0.543], ["Ga", 0.3336, 0.4995, 0.5434], ["Ga", 0.4995, 0.8323, 0.5425], ["Ga", 0.5002, 0.3328, 0.5433], ["Ga", 0.6663, 0.666, 0.5429], ["Ga", 0.8339, 0.0002, 0.5432], ["Ga", 0.6676, 0.1662, 0.5426], ["Ga", 0.8343, 0.5, 0.5425], ["Ga", 0.0004, 0.8343, 0.5425], ["Ga", 0.0001, 0.3336, 0.5435], ["N", 0.0, 0.5, 0.5291], ["N", 0.1667, 0.8333, 0.5291], ["N", 0.0, 0.0, 0.5291], ["N", 0.1667, 0.3333, 0.5291], ["N", 0.3333, 0.6667, 0.5291], ["N", 0.3333, 0.1667, 0.5291], ["N", 0.5, 0.5, 0.5291], ["N", 0.6667, 0.8333, 0.5291], ["N", 0.5, 0.0, 0.5291], ["N", 0.6667, 0.3333, 0.5291], ["N", 0.8333, 0.6667, 0.5291], ["N", 0.8333, 0.1667, 0.5291], ["Ga", 0.0, 0.5, 0.4874], ["Ga", 0.1667, 0.8333, 0.4874], ["Ga", 0.0, 0.0, 0.4874], ["Ga", 0.1667, 0.3333, 0.4874], ["Ga", 0.3333, 0.6667, 0.4874], ["Ga", 0.3333, 0.1667, 0.4874], ["Ga", 0.5, 0.5, 0.4874], ["Ga", 0.6667, 0.8333, 0.4874], ["Ga", 0.5, 0.0, 0.4874], ["Ga", 0.6667, 0.3333, 0.4874], ["Ga", 0.8333, 0.6667, 0.4874], ["Ga", 0.8333, 0.1667, 0.4874], ["N", 0.1667, 0.6667, 0.4737], ["N", 0.3333, 1.0, 0.4737], ["N", 0.1667, 0.1667, 0.4737], ["N", 0.3333, 0.5, 0.4737], ["N", 0.5, 0.8333, 0.4737], ["N", 0.5, 0.3333, 0.4737], ["N", 0.6667, 0.6667, 0.4737], ["N", 0.8333, 1.0, 0.4737], ["N", 0.6667, 0.1667, 0.4737], ["N", 0.8333, 0.5, 0.4737], ["N", 0.0, 0.8333, 0.4737], ["N", 1.0, 0.3333, 0.4737], ["Ga", 0.1667, 0.6667, 0.432], ["Ga", 0.3333, 1.0, 0.432], ["Ga", 0.1667, 0.1667, 0.432], ["Ga", 0.3333, 0.5, 0.432], ["Ga", 0.5, 0.8333, 0.432], ["Ga", 0.5, 0.3333, 0.432], ["Ga", 0.6667, 0.6667, 0.432], ["Ga", 0.8333, 1.0, 0.432], ["Ga", 0.6667, 0.1667, 0.432], ["Ga", 0.8333, 0.5, 0.432], ["Ga", 0.0, 0.8333, 0.432], ["Ga", 1.0, 0.3333, 0.432], ["N", 0.0, 0.5, 0.4184], ["N", 0.1667, 0.8333, 0.4184], ["N", 0.0, 0.0, 0.4184], ["N", 0.1667, 0.3333, 0.4184], ["N", 0.3333, 0.6667, 0.4184], ["N", 0.3333, 0.1667, 0.4184], ["N", 0.5, 0.5, 0.4184], ["N", 0.6667, 0.8333, 0.4184], ["N", 0.5, 0.0, 0.4184], ["N", 0.6667, 0.3333, 0.4184], ["N", 0.8333, 0.6667, 0.4184], ["N", 0.8333, 0.1667, 0.4184], ["Ga", 0.0, 0.5, 0.3767], ["Ga", 0.1667, 0.8333, 0.3767], ["Ga", 0.0, 0.0, 0.3767], ["Ga", 0.1667, 0.3333, 0.3767], ["Ga", 0.3333, 0.6667, 0.3767], ["Ga", 0.3333, 0.1667, 0.3767], ["Ga", 0.5, 0.5, 0.3767], ["Ga", 0.6667, 0.8333, 0.3767], ["Ga", 0.5, 0.0, 0.3767], ["Ga", 0.6667, 0.3333, 0.3767], ["Ga", 0.8333, 0.6667, 0.3767], ["Ga", 0.8333, 0.1667, 0.3767], ["N", 0.1667, 0.6667, 0.363], ["N", 0.3333, 1.0, 0.363], ["N", 0.1667, 0.1667, 0.363], ["N", 0.3333, 0.5, 0.363], ["N", 0.5, 0.8333, 0.363], ["N", 0.5, 0.3333, 0.363], ["N", 0.6667, 0.6667, 0.363], ["N", 0.8333, 1.0, 0.363], ["N", 0.6667, 0.1667, 0.363], ["N", 0.8333, 0.5, 0.363], ["N", 0.0, 0.8333, 0.363], ["N", 1.0, 0.3333, 0.363], ["H", 0.3333, 1.0, 0.3413], ["H", 0.1667, 0.1667, 0.3413], ["H", 0.3333, 0.5, 0.3413], ["H", 0.5, 0.8333, 0.3413], ["H", 0.6667, 0.6667, 0.3413], ["H", 0.6667, 0.1667, 0.3413], ["H", 0.8333, 0.5, 0.3413], ["H", 0.0, 0.8333, 0.3413], ["H", 1.0, 0.3333, 0.3413], ["Ga", 0.9999, 0.5014, 0.0059], ["Ga", 0.1595, 0.8357, 0.9988], ["Ga", 0.9928, 0.0018, 0.9977], ["Ga", 0.1749, 0.3388, 0.9976], ["Ga", 0.3397, 0.6696, 0.9985], ["Ga", 0.3323, 0.1694, 0.0065], ["Ga", 0.5024, 0.5081, 0.0005], ["Ga", 0.6683, 0.8389, 0.9993], ["Ga", 0.4975, 0.9994, 0.9996], ["Ga", 0.6629, 0.3297, 0.0015], ["Ga", 0.8306, 0.6676, 0.9984], ["Ga", 0.8276, 0.1666, 0.998], ["N", 0.169, 0.6704, 0.0121], ["N", 0.3302, 0.0001, 0.0136], ["N", 0.1637, 0.1678, 0.0131], ["N", 0.3345, 0.5037, 0.0142], ["N", 0.4995, 0.836, 0.0139], ["N", 0.4989, 0.3376, 0.0145], ["N", 0.6694, 0.6726, 0.0139], ["N", 0.8317, 0.006, 0.014], ["N", 0.6634, 0.1646, 0.0144], ["N", 0.8318, 0.5, 0.0138], ["N", 0.9952, 0.8351, 0.0135], ["N", 0.0021, 0.3335, 0.0116], ["Ga", 0.1693, 0.669, 0.0551], ["Ga", 0.3334, 0.9986, 0.0557], ["Ga", 0.1639, 0.1662, 0.0553], ["Ga", 0.3336, 0.5007, 0.0551], ["Ga", 0.5007, 0.8337, 0.0549], ["Ga", 0.5008, 0.3354, 0.0562], ["Ga", 0.6677, 0.6685, 0.055], ["Ga", 0.8327, 0.0003, 0.0548], ["Ga", 0.6665, 0.1653, 0.0553], ["Ga", 0.8321, 0.5009, 0.0558], ["Ga", 0.9986, 0.8338, 0.0546], ["Ga", 0.0, 0.331, 0.0549], ["N", 0.0, 0.5, 0.069], ["N", 0.1667, 0.8333, 0.069], ["N", 0.0, 0.0, 0.069], ["N", 0.1667, 0.3333, 0.069], ["N", 0.3333, 0.6667, 0.069], ["N", 0.3333, 0.1667, 0.069], ["N", 0.5, 0.5, 0.069], ["N", 0.6667, 0.8333, 0.069], ["N", 0.5, 0.0, 0.069], ["N", 0.6667, 0.3333, 0.069], ["N", 0.8333, 0.6667, 0.069], ["N", 0.8333, 0.1667, 0.069], ["Ga", 0.0, 0.5, 0.1107], ["Ga", 0.1667, 0.8333, 0.1107], ["Ga", 0.0, 0.0, 0.1107], ["Ga", 0.1667, 0.3333, 0.1107], ["Ga", 0.3333, 0.6667, 0.1107], ["Ga", 0.3333, 0.1667, 0.1107], ["Ga", 0.5, 0.5, 0.1107], ["Ga", 0.6667, 0.8333, 0.1107], ["Ga", 0.5, 0.0, 0.1107], ["Ga", 0.6667, 0.3333, 0.1107], ["Ga", 0.8333, 0.6667, 0.1107], ["Ga", 0.8333, 0.1667, 0.1107], ["N", 0.1667, 0.6667, 0.1244], ["N", 0.3333, 1.0, 0.1244], ["N", 0.1667, 0.1667, 0.1244], ["N", 0.3333, 0.5, 0.1244], ["N", 0.5, 0.8333, 0.1244], ["N", 0.5, 0.3333, 0.1244], ["N", 0.6667, 0.6667, 0.1244], ["N", 0.8333, 1.0, 0.1244], ["N", 0.6667, 0.1667, 0.1244], ["N", 0.8333, 0.5, 0.1244], ["N", 0.0, 0.8333, 0.1244], ["N", 1.0, 0.3333, 0.1244], ["Ga", 0.1667, 0.6667, 0.1661], ["Ga", 0.3333, 1.0, 0.1661], ["Ga", 0.1667, 0.1667, 0.1661], ["Ga", 0.3333, 0.5, 0.1661], ["Ga", 0.5, 0.8333, 0.1661], ["Ga", 0.5, 0.3333, 0.1661], ["Ga", 0.6667, 0.6667, 0.1661], ["Ga", 0.8333, 1.0, 0.1661], ["Ga", 0.6667, 0.1667, 0.1661], ["Ga", 0.8333, 0.5, 0.1661], ["Ga", 0.0, 0.8333, 0.1661], ["Ga", 1.0, 0.3333, 0.1661], ["N", 0.0, 0.5, 0.1797], ["N", 0.1667, 0.8333, 0.1797], ["N", 0.0, 0.0, 0.1797], ["N", 0.1667, 0.3333, 0.1797], ["N", 0.3333, 0.6667, 0.1797], ["N", 0.3333, 0.1667, 0.1797], ["N", 0.5, 0.5, 0.1797], ["N", 0.6667, 0.8333, 0.1797], ["N", 0.5, 0.0, 0.1797], ["N", 0.6667, 0.3333, 0.1797], ["N", 0.8333, 0.6667, 0.1797], ["N", 0.8333, 0.1667, 0.1797], ["Ga", 0.0, 0.5, 0.2215], ["Ga", 0.1667, 0.8333, 0.2215], ["Ga", 0.0, 0.0, 0.2215], ["Ga", 0.1667, 0.3333, 0.2215], ["Ga", 0.3333, 0.6667, 0.2215], ["Ga", 0.3333, 0.1667, 0.2215], ["Ga", 0.5, 0.5, 0.2215], ["Ga", 0.6667, 0.8333, 0.2215], ["Ga", 0.5, 0.0, 0.2215], ["Ga", 0.6667, 0.3333, 0.2215], ["Ga", 0.8333, 0.6667, 0.2215], ["Ga", 0.8333, 0.1667, 0.2215], ["N", 0.1667, 0.6667, 0.2351], ["N", 0.3333, 1.0, 0.2351], ["N", 0.1667, 0.1667, 0.2351], ["N", 0.3333, 0.5, 0.2351], ["N", 0.5, 0.8333, 0.2351], ["N", 0.5, 0.3333, 0.2351], ["N", 0.6667, 0.6667, 0.2351], ["N", 0.8333, 1.0, 0.2351], ["N", 0.6667, 0.1667, 0.2351], ["N", 0.8333, 0.5, 0.2351], ["N", 0.0, 0.8333, 0.2351], ["N", 1.0, 0.3333, 0.2351], ["H", 0.3333, 1.0, 0.2568], ["H", 0.1667, 0.1667, 0.2568], ["H", 0.3333, 0.5, 0.2568], ["H", 0.5, 0.8333, 0.2568], ["H", 0.6667, 0.6667, 0.2568], ["H", 0.6667, 0.1667, 0.2568], ["H", 0.8333, 0.5, 0.2568], ["H", 0.0, 0.8333, 0.2568], ["H", 1.0, 0.3333, 0.2568], ["N", 0.8495, 0.1942, 0.7778], ["Sc", 0.6639, 0.9876, 0.6618], ["N", 0.4693, 0.8616, 0.8526], ["O", 0.2289, 0.4812, 0.9063], ["O", 0.8589, 0.7705, 0.795], ["O", 0.4875, 0.2683, 0.6939], ["N", 0.1679, 0.6051, 0.8612], ["O", 0.3989, 0.0233, 0.7391], ["O", 0.5728, 0.4931, 0.7329], ["O", 0.8798, 0.5885, 0.8489], ["N", 0.6639, 0.8206, 0.6373], ["O", 0.3273, 0.9932, 0.8243], ["O", 0.3472, 0.5092, 0.6934], ["Nb", 0.3702, 0.479, 0.9336], ["O", 0.0166, 0.9486, 0.8479], ["Sc", 0.3392, 0.3844, 0.846], ["O", 0.8817, 0.5269, 0.7588], ["Sc", 0.0075, 0.1725, 0.662], ["Nb", 0.9538, 0.2258, 0.8141], ["O", 0.1613, 0.7876, 0.749], ["O", 0.6664, 0.8614, 0.9609], ["Sc", 0.6573, 0.4757, 0.9371], ["O", 0.1739, 0.9882, 0.7823], ["O", 0.6899, 0.3248, 0.6368], ["Sc", 0.1978, 0.503, 0.6663], ["Sc", 0.1355, 0.1239, 0.7652], ["Nb", 0.6776, 0.6691, 0.6512], ["O", 0.2284, 0.3605, 0.9606], ["O", 0.9883, 0.9986, 0.7361], ["N", 0.5608, 0.1934, 0.8616], ["O", 0.12, 0.9251, 0.9092], ["Nb", 0.0632, 0.3648, 0.8843], ["Nb", 0.7043, 0.737, 0.7706], ["O", 0.1753, 0.159, 0.6855], ["N", 0.2688, 0.1782, 0.8678], ["Nb", 0.8368, 0.3502, 0.6682], ["O", 0.6888, 0.8217, 0.7341], ["N", 0.0301, 0.1069, 0.8027], ["Sc", 0.1989, 0.0758, 0.8239], ["O", 0.6877, 0.6937, 0.69], ["Nb", 0.5114, 0.0469, 0.8351], ["N", 0.6693, 0.3042, 0.7401], ["Sc", 0.5104, 0.2992, 0.6528], ["O", 0.5266, 0.5237, 0.9622], ["Nb", 0.4631, 0.4051, 0.78], ["O", 0.0356, 0.0254, 0.638], ["O", 0.8632, 0.9049, 0.9087], ["Sc", 0.9943, 0.7345, 0.7706], ["Nb", 0.3571, 0.6983, 0.8744], ["O", 0.7057, 0.7792, 0.8452], ["Sc", 0.343, 0.8379, 0.656], ["O", 0.353, 0.807, 0.9117], ["Nb", 0.0142, 0.6727, 0.6615], ["O", 0.1144, 0.7253, 0.8038], ["O", 0.6234, 0.4043, 0.7886], ["Sc", 0.7764, 0.3435, 0.7855], ["O", 0.5391, 0.4216, 0.8632], ["O", 0.1396, 0.8434, 0.9608], ["O", 0.8038, 0.1723, 0.9591], ["N", 0.5278, 0.4883, 0.6396], ["Nb", 0.4414, 0.2378, 0.8854], ["O", 0.3744, 0.7239, 0.7362], ["O", 0.8465, 0.6753, 0.6366], ["O", 0.8372, 0.1582, 0.6389], ["Sc", 0.957, 0.8326, 0.9376], ["Nb", 0.0328, 0.5871, 0.8333], ["N", 0.4271, 0.5954, 0.8524], ["Nb", 0.5161, 0.8179, 0.9334], ["O", 0.6408, 0.0428, 0.7356], ["O", 0.4767, 0.9926, 0.9604], ["N", 0.6576, 0.0179, 0.9173], ["O", 0.1685, 0.6783, 0.684], ["O", 0.433, 0.1123, 0.9181], ["Nb", 0.6244, 0.1548, 0.9348], ["N", 0.5281, 0.6043, 0.7868], ["O", 0.6388, 0.3093, 0.9637], ["Sc", 0.296, 0.8925, 0.7835], ["O", 0.8394, 0.7108, 0.7389], ["Nb", 0.5603, 0.1457, 0.719], ["N", 0.1469, 0.8244, 0.6382], ["N", 0.8379, 0.4983, 0.6899], ["N", 0.439, 0.3788, 0.9156], ["O", 0.486, 0.8529, 0.6857], ["Sc", 0.7501, 0.4308, 0.8741], ["Nb", 0.6658, 0.0328, 0.7759], ["Sc", 0.063, 0.0396, 0.8863], ["O", 0.6795, 0.172, 0.683], ["O", 0.9942, 0.3378, 0.682], ["N", 0.966, 0.0059, 0.9588], ["O", 0.2993, 0.9682, 0.6836], ["Nb", 0.1738, 0.0122, 0.6655], ["O", 0.3108, 0.6572, 0.6373], ["Nb", 0.8604, 0.0498, 0.931], ["O", 0.5104, 0.9856, 0.6355], ["Sc", 0.5246, 0.7538, 0.8202], ["O", 0.7408, 0.578, 0.9006], ["N", 0.9984, 0.1886, 0.9054], ["Sc", 0.2899, 0.8207, 0.7189], ["Sc", 0.2784, 0.921, 0.9288], ["O", 0.8268, 0.6483, 0.9597], ["O", 0.9128, 0.3892, 0.8824], ["N", 0.9467, 0.4103, 0.8151], ["Sc", 0.4951, 0.7065, 0.7113], ["O", 0.3127, 0.295, 0.7488], ["N", 0.3324, 0.2926, 0.8076], ["Sc", 0.6154, 0.6301, 0.8763], ["O", 0.1557, 0.3403, 0.6389], ["O", 0.3277, 0.1419, 0.6372], ["Nb", 0.8597, 0.9309, 0.825], ["O", 0.8413, 0.9981, 0.6857], ["Sc", 0.3837, 0.3615, 0.7104], ["Nb", 0.863, 0.8765, 0.7108], ["O", 0.1166, 0.3207, 0.8489], ["N", 0.6117, 0.141, 0.8004], ["O", 0.4645, 0.8722, 0.7939], ["N", 0.9824, 0.5087, 0.6405], ["N", 0.8249, 0.0769, 0.837], ["O", 0.6796, 0.3183, 0.9122], ["N", 0.5113, 0.6796, 0.9097], ["Nb", 0.7527, 0.4962, 0.7286], ["O", 0.3752, 0.6748, 0.9603], ["O", 0.9989, 0.8451, 0.6852], ["N", 0.7131, 0.8901, 0.7911]]}, "definitions": "The barrier for holes is the channel's valence edge less the insulator's, and that for electrons is the insulator's conduction edge less the channel's. By our own rule, the glass's valence edge passes over one filled level for every 20 anions, which in oxides usually puts it 0.2 to 0.7 eV under the highest, and with nitrogen can put it further. Its conduction edge passes over up to as many empty levels that are spread over fewer than ten atoms.", "notes_on_the_results": {"known_limit": "Against 12 measured cases on GaN and SiC, ten of this method's conduction edges were within about 0.8 eV, as often high as low. MgO's was about 3 eV too low, and that of an oxide of Al and Ti 1.5 eV too high. So a change in the barrier for electrons between insulators was no better than predicting none. "}, "run_times": ["r²SCAN and HSE06 on the channel's crystal (4 atoms): 11 s on 16 vCPUs (Intel Xeon).", "melt, quench and vibrations of the glass with PET-MAD, 6 runs (104 atoms): 2,026 to 2,110 s each on 4 vCPUs (AMD EPYC).", "r²SCAN relaxation of the glass in the DFT code, 6 runs (104 atoms): 178 to 397 s each on 16 vCPUs (AMD EPYC, Intel Xeon).", "levels of the glass in the DFT code, once with HSE06 and twice with dielectric-dependent PBE0, 6 runs (104 atoms): 234 to 403 s each on 16 vCPUs (AMD EPYC, Intel Xeon).", "melt and quench of the insulator on the channel with PET-MAD, 10 runs (291 atoms): 826 to 1,740 s each on 16 vCPUs (AMD EPYC, Intel Xeon).", "r²SCAN relaxation of the stack in the DFT code, 10 runs (381 atoms): 379 to 736 s each on 16 vCPUs (AMD EPYC, Intel Xeon)."]}